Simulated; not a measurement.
{"formula": "La3Ni2In3", "space_group": "P-62m", "property": "relaxed structure and formation energy", "method": {"name": "r²SCAN", "program": "dft", "known_error": "On alloys and other crystals with few anions or none in our tests, it missed measured formation enthalpies by 0.05 eV per atom and volumes by 1.5% on average. Its competing phases and elements may have used any of our builds. Put on one zero, their energies agreed within 0.13 meV per atom in nine of ten, but about one magnetic run in fifty ended in another state."}, "notes": ["A learned potential took the relaxation's first steps, and DFT finished it. No distortion of lower symmetry was looked for, except any that an order of spins or orbitals brings, so the crystal may be unstable against one.", "The hull is built from a list of measured and predicted phases of these elements, in the same method. Most of those were relaxed by a learned potential and then loosely by DFT, which in a few left the potential's cell as it was.", "In our tests the cohesive energies of 22 transition metals missed by 0.4 eV per atom on average, and a compound carries its elements' errors in proportion.", "The states at the Fermi level are averaged over about 0.1 eV.", "The formation energy is relative to double hcp La, ferromagnetic fcc Ni and tetragonal In."], "values": {"formation_energy_eV_per_atom": -0.476, "energy_above_hull_meV_per_atom": 96, "cohesive_energy_eV_per_atom": 4.01, "band_gap_eV": 0.0, "states_at_fermi_level_per_eV_per_atom": 0.74, "unenhanced_sommerfeld_coefficient_mJ_per_K2_per_mol_of_atoms": 1.74, "density_g_per_cm3": 7.27, "volume_Å3_per_atom": 25.07, "magnetic_order": "none", "dimensions_of_bonding": 3, "is_polar": false, "nearest_neighbours_Å": {"La–Ni": 3.02, "Ni–In": 3.05}, "neighbours": {"La": "4 Ni at 3.02 Å, 6 In (2 at 3.31 and 4 at 3.42 Å) and 6 La (2 at 3.87 and 4 at 4.01 Å)", "Ni": "6 La at 3.02 Å and 3 In at 3.05 Å", "In": "2 Ni at 3.05 Å, 2 In at 3.11 Å and 6 La (2 at 3.31 and 4 at 3.42 Å)"}, "shortest_distances_of_other_pairs_Å": {"Ni–Ni": 3.87}, "lowest_mixture_of_other_formulas": [{"formula": "LaNiIn", "space_group": "C2/m", "share_of_atoms": 0.75, "formation_energy_eV_per_atom": -0.543, "structure_is_from": "OQMD"}, {"formula": "LaIn", "space_group": "I4/mmm", "share_of_atoms": 0.25, "formation_energy_eV_per_atom": -0.66, "structure_is_from": "our own calculations"}], "energy_above_that_mixture_meV_per_atom": 96}, "structure": {"cell": {"a": 7.733, "c": 3.873}, "sites": [["La", "3f", 0.4211, 0, 0], ["Ni", "2d", "1/3", "2/3", 0.5], ["In", "3g", 0.7678, 0, 0.5]], "relaxed_in": "r²SCAN", "before_relaxation": {"source": "a guess, made by putting other elements into a known structure and scaling its cell", "space_group": "P-62m", "cell": {"a": 7.768, "c": 3.837}, "sites": [["La", "3f", 0.4191, 0, 0], ["Ni", "2d", "1/3", "2/3", 0.5], ["In", "3g", 0.7715, 0, 0.5]]}}, "notes_on_the_results": {"notes": ["Another structure of this formula, one from OQMD in space group C2/m, lies 73 meV per atom below the crystal. That structure has a formation energy of −0.550 eV per atom and 25.0 Å³ per atom, and is listed with 8 atoms in its primitive cell. On its own mesh of k-points, that structure's gap is zero in r²SCAN.", "No lower state came from starting with parallel or opposed spins."]}, "run_times": {"relaxation_and_ground_state": ["The learned potential PET-OMat, first guess at the structure, which DFT may not use (8 atoms): 9 s on 4 vCPUs (AMD EPYC).", "r²SCAN single point, 11 runs: from 17 s (8 atoms, 324 k-points, light settings) to 63 s (8 atoms, 637 k-points) on 4 vCPUs (Intel Xeon), summing to 5.7 min.", "r²SCAN single point (16 atoms, 162 k-points, spin-polarised, light settings): 15 s on 16 vCPUs (AMD EPYC).", "r²SCAN relaxation (8 atoms, 250 k-points, 6 steps): 44 s on 4 vCPUs (Intel Xeon).", "r²SCAN relaxation (8 atoms, 637 k-points, 5 steps): 10 s on 16 vCPUs (AMD EPYC).", "r²SCAN single point with band energies (8 atoms, 250 k-points, bands at 128 k-points): 9 s on 16 vCPUs (AMD EPYC).", "Together these used 35 vCPU-minutes."]}}